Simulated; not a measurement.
{"formula": "CsTl2VCl6", "space_group": "R-3", "property": "relaxed structure and formation energy", "method": {"name": "r²SCAN+U+rVV10 (U = 1 eV on V)", "program": "our DFT code", "known_error": "On oxides and halides with a U in our tests, it missed measured formation enthalpies by 0.03 eV per atom and volumes by 2% on average. Its competing phases and elements may have used any of our builds. Put on one zero, their energies agreed within 0.13 meV per atom in nine of ten, but about one magnetic run in fifty ended in another state."}, "notes": ["A learned potential took the relaxation's first steps, and DFT finished it. No distortion of lower symmetry was looked for, except any that an order of spins or orbitals brings, so the crystal may be unstable against one.", "The values with spin–orbit coupling rest on a further run, with no atom moved and the spins started along c. All the others leave it out. In our tests on six compounds, our DFT code and VASP differed by 0.01 eV per atom on average in the coupling's effect on the formation energy.", "The hull is built from a list of measured and predicted phases of these elements, in the same method. Most of those were relaxed by a learned potential and then loosely by DFT, which in a few left the potential's cell as it was.", "The energies of the metals with a U, and of O₂, F₂ and Cl₂, each have a shift that is fitted to measured formation enthalpies.", "The formation energy is relative to bcc Cs, hcp Tl, V's fitted energy and Cl₂'s fitted energy.", "Our list of phases has no other structure of this formula, so none was compared.", "In our tests on five chlorides and bromides, the gap in r²SCAN with a U was up to 1.5 eV too narrow.", "r²SCAN+U+rVV10 can choose the wrong magnetic order, or give one to a crystal that really has none."], "caution": "Some of these results are doubtful; see the notes after them.", "values": {"formation_energy_eV_per_atom": -1.516, "energy_above_hull_meV_per_atom": 59, "band_gap_eV": 1.45, "gap_is_direct": false, "least_direct_gap_eV": 1.52, "density_g_per_cm3": 4.3, "volume_Å3_per_atom": 31.13, "magnetic_order": "ferromagnetic", "kind_of_order_is_decided_in_this_method": false, "net_moment_μB_per_formula_unit": 2.0, "formation_energy_with_spin_orbit_eV_per_atom": -1.48, "band_gap_with_spin_orbit_eV": 1.44, "dimensions_of_bonding": 3, "is_polar": false, "nearest_neighbours_Å": {"V–Cl": 2.39, "Tl–Cl": 3.13, "Cs–Cl": 3.34}, "neighbours": {"Cs": "6 Cl at 3.34 Å", "Tl": "6 Cl (3 at 3.13 and 3 at 3.25 Å)", "V": "6 Cl at 2.39 Å [VCl₆ octahedron]", "Cl": "1 V at 2.39 Å, 2 Tl at 3.13 and 3.25 Å and 1 Cs at 3.34 Å"}, "shortest_distances_of_other_pairs_Å": {"Tl–V": 3.83}, "lowest_mixture_of_other_formulas": [{"formula": "Cs3V2Cl9", "space_group": "P6_3/mmc", "share_of_atoms": 0.467, "formation_energy_eV_per_atom": -1.935, "structure_is_from": "the Materials Project"}, {"formula": "TlCl", "space_group": "Pm-3m", "share_of_atoms": 0.3, "formation_energy_eV_per_atom": -1.158, "structure_is_from": "the Materials Project"}, {"formula": "Tl3V2Cl9", "space_group": "P6_3/mmc", "share_of_atoms": 0.233, "formation_energy_eV_per_atom": -1.391, "structure_is_by_analogy": true}], "energy_above_that_mixture_meV_per_atom": 59}, "structure": {"cell": {"a": 8.114, "c": 16.381}, "sites": [["Cs", "3a", 0, 0, 0], ["Tl", "6c", 0, 0, 0.2661], ["V", "3b", 0, 0, 0.5], ["Cl", "18f", 0.0179, 0.2492, 0.5844]], "relaxed_in": "r²SCAN+U+rVV10 (U = 1 eV on V)", "before_relaxation": {"source": "a calculated one from the Alexandria database", "space_group": "R3", "cell": {"a": 7.749, "c": 19.717}, "sites": [["Cs", "3a", 0, 0, 0], ["Tl", "3a", 0, 0, 0.2053], ["Tl", "3a", 0, 0, 0.7181], ["V", "3a", 0, 0, 0.5113], ["Cl", "9b", 0.0068, 0.7549, 0.5854], ["Cl", "9b", 0.0884, 0.3978, 0.1103]]}}, "notes_on_the_results": {"notes": ["Another state ties with parallel spins, which are shown by convention.", "The crystal's relaxation moved far from the starting structure.", "The crystal's relaxation began in space group R3 with 10 atoms in the primitive cell, and ended within 0.03 Å of the higher symmetry of space group R-3.", "Through its 6 Cl, Tl shares a face with 1 V, edges with 3 Tl, and corners with 3 V. Through its 6 Cl, V shares faces with 2 Tl, and corners with 6 Tl. That count leaves out Cs.", "The magnetic order is undecided, since the lowest states are too close to rank with confidence. The spins lie 7.2 Å or more apart and hardly couple, so they would be paramagnetic at all but the lowest temperatures.", "The gap depends on the order: in r²SCAN+U+rVV10 and on the same k-points, another state, with opposed spins and no net moment, has a gap that is 0.06 eV wider.", "Occupations of the d shells' natural orbitals, out of 1 for each spin, with U = 1 eV on V: V, majority 0.99 × 2, 0.28 × 2, 0.14 and minority 0.23 × 2, 0.09, 0.07 × 2.", "The electrons with a U may settle in several states, and this is the lowest that a search found in this cell.", "The band gap is indirect, from the zone-boundary point k = (0.5, 0, 0.5) to Γ. Both edges of the gap belong to the majority spin. The least direct gap within one spin lies at the zone-boundary point k = (0.5, 0, 0.5). Here k is in the reciprocal axes of the conventional cell."]}, "run_times": {"relaxation_and_ground_state": ["The learned potential PET-OMat, first guess at the structure, which DFT may not use (10 atoms): 12 s on 4 vCPUs (Intel Xeon).", "Our DFT code, r²SCAN+U+rVV10 single point, 7 runs (10 atoms): from 5 s (50 k-points, light settings) to 24 s (3×3×3 k-mesh, spin-polarised) on 4 vCPUs, summing to 98 s.", "Our DFT code, r²SCAN+U+rVV10 single point, 9 runs (spin-polarised, light settings): from 7 s (20 atoms, 25 k-points) to 40 s (20 atoms, 54 k-points) on 16 vCPUs (Intel Xeon), summing to 2.8 min.", "Our DFT code, r²SCAN+U+rVV10 search for the lowest filling of the orbitals, 2 runs (10 atoms, spin-polarised, light settings): 7 s (9 k-points) and 9.2 min (2×2×2 k-mesh) on 4 vCPUs.", "Our DFT code, r²SCAN+U+rVV10 relaxation, 6 runs (spin-polarised): from 10 s (10 atoms, 50 k-points, 2 steps) to 95 s (20 atoms, 18 k-points, 10 steps) on 16 vCPUs (Intel Xeon), summing to 3.7 min.", "Our DFT code, r²SCAN+U+rVV10 single point with band energies, 2 runs (10 atoms, 6×6×6 k-mesh, spin-polarised): 25 s (bands at 26 k-points) and 38 s (bands at 46 k-points) on 16 vCPUs (Intel Xeon).", "Our DFT code, r²SCAN+U+rVV10 single point with band energies (10 atoms, 3×3×3 k-mesh, bands at 12 k-points, spin-polarised): 8 s on 4 vCPUs (AMD EPYC).", "Our DFT code, r²SCAN+U+rVV10+SOC single point with band energies (10 atoms, 3×3×3 k-mesh, bands at 12 k-points): 11 s on 16 vCPUs (Intel Xeon).", "Together these used 2.8 vCPU-hours."]}}